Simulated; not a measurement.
{"material": "amorphous SiO₂/largely crystalline HfO₂ with an oxide layer of 50% Ge and 50% Ra", "family": "dipole layers between amorphous silica and largely crystalline hafnia", "design": {"dopant": "Ra", "codopant": "Ge", "share": 50}, "added_cations_1e14_per_cm2": {"Ge": 3.63, "Ra": 3.63}, "method": "Learned potentials made this structure. NEP89 quenched the two films, and PET-MAD relaxed them, and then, with every mass set to 25 u, melted the middle of the stack at 5000 K, held it at 3200 K for 4.5 ps, cooled it to 1400 K in 9 ps and then to 100 K, and relaxed it. r²SCAN at 500 eV (PAW, Γ point, dipole correction) then relaxed it for up to 12 steps, towards 0.12 eV/Å. Atoms tagged 0 stayed where the potentials put them, and those tagged 2 moved as one body. The undoped stacks' and crystalline oxides' values were calculated beforehand in the DFT code, with the same PAW files. A threshold shift is the vacuum step of a blank, which is the same stack with a layer of HfO₂, less this stack's.", "check_against_measurements": "This method missed its check: for six elements, differences between mean shifts were 0.32 V off, where 0.25 was allowed and predicting no change gives 0.44. That supports a large change's direction, and not its size. The other quantities are unchecked. No measured shift was compared for Ge. No measured shift was compared for Ra.", "limits": "There is no silicon channel, gate metal or fixed charge, and the layer was put at the interface by hand. The potentials have no explicit long-range electrostatics. PET-MAD's energies favour large dipoles more than r²SCAN's do, so it probably exaggerates differences between layers. The slab's free faces can set its gap. The melt's height is fixed by an assumed volume for each oxide, which the added thickness mostly repeats.", "note": "This is one small glass. Its step scatters from glass to glass by 0.6 to 1.2 V, depending on the layer, so only the mean of many is a prediction. A state's shares are as the DFT code divides it among the atoms, and another division would give other shares.", "zero_of_the_shifts": "The blank only adds HfO₂ to HfO₂, which should shift nothing, yet its vacuum step lies 0.26 ± 0.05 V from that of the stack with no layer, for an unknown cause. So the zero of these shifts is unsure by about that much, and those from the blank were mostly more negative than the measured ones.", "threshold_shift_of_all_cells_V": {"mean": -0.895, "standard_error": 0.082, "cells": 118, "mean_from_the_stack_with_no_layer": -0.644}, "r2SCAN": {"vacuum_step_hafnia_less_silica_eV": -1.422, "slab_gap_eV": 3.809, "highest_filled_state_shares": {"O": 0.91, "Si": 0.04, "Hf": 0.0, "Ge": 0.0, "Ra": 0.04}, "lowest_empty_state_shares": {"O": 0.59, "Si": 0.04, "Hf": 0.11, "Ge": 0.21, "Ra": 0.05}, "threshold_shift_V": 0.127, "largest_force_left_eV_per_angstrom": 0.108, "dopants": {"Ge": {"effective_coordination_number": 4.46, "oxygen_bond_angstrom": 1.804, "share_of_its_oxygens_on_Si": 0.29, "share_of_its_oxygens_on_Hf": 0.43}, "Ra": {"effective_coordination_number": 6.17, "oxygen_bond_angstrom": 2.757, "share_of_its_oxygens_on_Si": 0.35, "share_of_its_oxygens_on_Hf": 0.5}}, "Si_O_Si_bridges": 44, "oxygens_on_one_Si": 8, "O_O_bonds": 0}, "structure_from_the_learned_potentials": {"cell_angstrom": [10.5, 10.5, 30.0], "elements": "O O Si O O O O Si O O O Si O O O Si O Si Si O O O O O O O Si O Si Si O O O Si O O Si O Si O Si O O O O Si O O Si O Si O O O O Si O O Si O O Si Si O O Si Si O Si Si O O O O Hf O O O O O O O O O Hf Hf O Hf Hf O O Hf O Hf O O O Hf O Hf Hf O O O O O O Hf Hf O O O Hf Hf O O Hf O Hf O O Hf O O O Hf O O O O Hf Hf O Hf O O O Hf O O O O Hf Hf O Ge O O Ge Ge Ra Ra O O O O O Ge O Ra O Ra O O", "tags": "10001001100001100100101100100110101011111001100111110011100001001111001122121112221222121112211211212121222122111212121122221221111222112111212111111111111111111111", "positions_angstrom": [[4.151, 4.43, 13.532], [10.329, 9.98, 5.632], [3.38, 1.358, 6.335], [6.757, 5.049, 8.529], [2.742, 1.316, 10.314], [6.169, 8.656, 5.832], [4.841, 9.188, 8.014], [4.387, 4.442, 11.815], [9.047, 5.641, 12.712], [3.032, 5.545, 5.407], [8.821, 7.913, 5.708], [7.364, 7.682, 6.375], [7.902, 3.769, 6.56], [0.199, 7.189, 11.449], [5.255, 0.893, 9.667], [0.332, 0.782, 6.45], [10.494, 8.426, 7.74], [4.058, 1.98, 9.404], [10.331, 9.633, 8.83], [9.469, 2.91, 8.556], [9.257, 5.226, 10.13], [4.723, 3.605, 9.156], [5.82, 4.875, 11.155], [8.203, 0.884, 11.616], [10.488, 4.592, 6.852], [1.016, 7.548, 5.441], [10.036, 3.852, 9.75], [3.54, 8.05, 6.069], [9.413, 3.357, 6.996], [8.785, 4.235, 13.563], [10.369, 1.018, 13.186], [0.295, 0.471, 8.054], [9.812, 2.886, 11.022], [10.304, 8.426, 6.11], [3.137, 5.163, 11.235], [1.853, 0.997, 6.015], [2.343, 10.246, 10.653], [8.115, 7.362, 10.658], [3.814, 2.784, 13.499], [0.155, 6.007, 15.634], [0.633, 2.128, 14.041], [9.912, 2.078, 6.128], [6.963, 6.157, 6.072], [7.236, 2.951, 10.137], [0.979, 4.443, 9.33], [3.625, 4.202, 6.173], [1.872, 6.428, 7.572], [3.668, 9.387, 10.295], [7.685, 8.409, 9.487], [6.335, 9.049, 10.077], [6.174, 4.128, 9.738], [4.348, 2.724, 11.94], [3.558, 1.579, 7.942], [3.666, 2.724, 5.484], [2.987, 1.01, 16.95], [5.028, 9.782, 9.5], [1.93, 9.76, 12.197], [4.324, 0.111, 5.868], [2.386, 6.914, 6.089], [5.187, 4.408, 6.54], [7.48, 7.823, 7.975], [9.249, 6.395, 11.24], [4.714, 9.126, 6.413], [2.556, 3.998, 7.396], [0.98, 9.61, 9.981], [8.236, 2.45, 11.304], [8.908, 0.223, 12.944], [2.174, 2.491, 13.612], [6.7, 4.818, 6.918], [1.29, 4.928, 7.808], [7.881, 3.23, 12.68], [8.846, 9.556, 9.418], [6.431, 5.893, 24.529], [1.181, 8.647, 22.768], [2.892, 3.615, 19.396], [1.172, 5.92, 22.577], [2.91, 2.149, 20.798], [9.868, 2.13, 20.771], [8.23, 2.384, 18.838], [4.685, 8.649, 22.756], [4.683, 0.674, 22.571], [6.431, 0.643, 24.524], [5.078, 10.14, 18.923], [2.928, 5.895, 24.523], [9.934, 9.767, 23.066], [8.179, 1.93, 24.161], [1.605, 5.269, 18.828], [8.18, 7.179, 24.158], [1.164, 1.015, 20.46], [2.809, 10.169, 20.751], [0.668, 0.106, 18.291], [4.681, 1.932, 24.155], [4.68, 3.398, 22.766], [4.572, 0.867, 20.428], [6.441, 4.776, 20.896], [9.931, 8.332, 24.593], [6.01, 3.245, 17.048], [8.161, 0.985, 20.442], [6.429, 8.334, 24.58], [4.776, 6.238, 20.425], [4.68, 7.184, 24.15], [0.562, 7.783, 19.578], [6.428, 3.084, 24.59], [9.94, 10.072, 20.72], [1.177, 3.395, 22.765], [9.928, 5.89, 24.529], [8.187, 8.644, 22.768], [9.786, 9.045, 18.808], [9.926, 4.514, 23.058], [9.927, 3.082, 24.586], [6.452, 7.366, 20.941], [9.928, 5.081, 20.747], [8.01, 6.09, 20.51], [2.927, 4.515, 23.058], [9.924, 8.321, 16.868], [2.934, 8.334, 24.58], [4.122, 2.647, 16.66], [9.934, 0.642, 24.537], [9.82, 3.595, 19.246], [2.916, 4.823, 20.988], [2.928, 3.083, 24.585], [2.934, 9.766, 23.055], [8.186, 0.668, 22.58], [4.682, 5.919, 22.573], [8.309, 7.615, 19.159], [1.179, 1.93, 24.157], [2.935, 0.642, 24.522], [8.022, 0.207, 14.228], [5.315, 7.372, 18.701], [6.507, 10.08, 21.007], [6.3, 3.499, 19.086], [6.431, 4.515, 23.06], [8.177, 3.391, 22.766], [1.178, 7.181, 24.157], [4.386, 2.293, 18.753], [8.03, 10.176, 18.804], [8.178, 5.918, 22.577], [1.409, 6.332, 20.549], [1.628, 9.431, 15.913], [3.109, 7.328, 20.52], [1.176, 0.672, 22.577], [4.646, 4.77, 19.028], [6.437, 9.767, 23.055], [6.518, 8.805, 19.44], [9.42, 9.262, 12.442], [0.543, 8.689, 12.435], [2.644, 4.004, 16.785], [2.108, 6.844, 16.657], [1.379, 0.48, 16.671], [1.232, 5.212, 16.991], [3.107, 8.69, 18.262], [8.077, 6.192, 16.592], [6.333, 2.049, 20.5], [10.301, 3.538, 13.853], [8.067, 4.339, 14.955], [4.512, 2.093, 14.752], [1.136, 2.608, 19.062], [0.776, 7.792, 15.799], [10.247, 4.248, 17.377], [8.058, 1.815, 16.101], [0.531, 1.652, 15.629], [1.624, 5.5, 13.167], [0.854, 7.899, 13.982], [7.954, 4.869, 18.882]]}, "structure_after_r2SCAN": {"cell_angstrom": [10.5, 10.5, 30.0], "elements": "O O Si O O O O Si O O O Si O O O Si O Si Si O O O O O O O Si O Si Si O O O Si O O Si O Si O Si O O O O Si O O Si O Si O O O O Si O O Si O O Si Si O O Si Si O Si Si O O O O Hf O O O O O O O O O Hf Hf O Hf Hf O O Hf O Hf O O O Hf O Hf Hf O O O O O O Hf Hf O O O Hf Hf O O Hf O Hf O O Hf O O O Hf O O O O Hf Hf O Hf O O O Hf O O O O Hf Hf O Ge O O Ge Ge Ra Ra O O O O O Ge O Ra O Ra O O", "tags": "10001001100001100100101100100110101011111001100111110011100001001111001122121112221222121112211211212121222122111212121122221221111222112111212111111111111111111111", "positions_angstrom": [[4.135, 4.846, 13.528], [10.329, 9.98, 5.632], [3.38, 1.358, 6.335], [6.757, 5.049, 8.529], [2.777, 1.429, 10.31], [6.169, 8.656, 5.832], [4.841, 9.188, 8.014], [4.258, 4.705, 11.812], [9.095, 5.96, 12.716], [3.032, 5.545, 5.407], [8.821, 7.913, 5.708], [7.364, 7.682, 6.375], [7.902, 3.769, 6.56], [0.202, 7.506, 11.505], [5.272, 0.931, 9.643], [0.332, 0.782, 6.45], [10.494, 8.426, 7.74], [4.074, 2.02, 9.382], [10.331, 9.633, 8.83], [9.469, 2.91, 8.556], [9.408, 5.377, 10.155], [4.723, 3.605, 9.156], [5.674, 5.089, 11.081], [8.079, 1.172, 11.951], [10.488, 4.592, 6.852], [1.016, 7.548, 5.441], [10.018, 3.906, 9.756], [3.54, 8.05, 6.069], [9.413, 3.357, 6.996], [8.749, 4.652, 13.637], [10.411, 1.388, 13.282], [0.295, 0.471, 8.054], [9.737, 3.005, 11.057], [10.304, 8.426, 6.11], [2.981, 5.382, 11.243], [1.853, 0.997, 6.015], [2.335, 10.366, 10.633], [8.132, 7.45, 10.632], [3.794, 3.206, 13.642], [0.111, 6.655, 15.788], [0.594, 2.558, 14.131], [9.912, 2.078, 6.128], [6.963, 6.157, 6.072], [7.175, 3.104, 10.278], [0.99, 4.388, 9.302], [3.625, 4.202, 6.173], [1.872, 6.428, 7.572], [3.652, 9.475, 10.3], [7.674, 8.465, 9.467], [6.322, 9.088, 10.066], [6.113, 4.225, 9.772], [4.263, 3.0, 12.08], [3.558, 1.579, 7.942], [3.666, 2.724, 5.484], [2.947, 1.688, 17.067], [5.016, 9.821, 9.493], [1.888, 10.036, 12.18], [4.324, 0.111, 5.868], [2.386, 6.914, 6.089], [5.187, 4.408, 6.54], [7.48, 7.823, 7.975], [9.342, 6.593, 11.232], [4.714, 9.126, 6.413], [2.556, 3.998, 7.396], [1.0, 9.671, 9.956], [8.172, 2.693, 11.482], [8.948, 0.556, 13.207], [2.146, 2.946, 13.781], [6.7, 4.818, 6.918], [1.29, 4.928, 7.808], [7.857, 3.615, 12.776], [8.833, 9.614, 9.388], [6.408, 6.798, 24.674], [1.157, 9.552, 22.913], [2.854, 4.406, 19.548], [1.149, 6.824, 22.722], [2.895, 2.981, 20.969], [9.843, 2.977, 20.931], [8.23, 3.184, 18.972], [4.661, 9.554, 22.902], [4.66, 1.578, 22.717], [6.408, 1.548, 24.669], [5.084, 10.95, 19.063], [2.905, 6.799, 24.668], [9.91, 10.672, 23.211], [8.156, 2.835, 24.306], [1.45, 5.989, 18.994], [8.156, 8.084, 24.304], [1.138, 1.813, 20.609], [2.796, 11.006, 20.924], [0.637, 0.826, 18.371], [4.657, 2.836, 24.3], [4.656, 4.302, 22.911], [4.556, 1.685, 20.55], [6.423, 5.626, 21.045], [9.907, 9.236, 24.738], [5.967, 3.972, 17.213], [8.158, 1.808, 20.559], [6.405, 9.239, 24.726], [4.768, 7.067, 20.545], [4.657, 8.088, 24.295], [0.526, 8.611, 19.762], [6.405, 3.989, 24.735], [9.914, 10.92, 20.86], [1.153, 4.299, 22.911], [9.904, 6.794, 24.674], [8.163, 9.548, 22.913], [9.764, 9.799, 18.882], [9.902, 5.418, 23.204], [9.904, 3.987, 24.731], [6.439, 8.212, 21.111], [9.89, 5.919, 20.918], [7.992, 6.917, 20.631], [2.904, 5.42, 23.204], [9.943, 8.998, 17.004], [2.911, 9.238, 24.725], [4.08, 3.334, 16.824], [9.911, 1.546, 24.683], [9.809, 4.409, 19.39], [2.879, 5.65, 21.131], [2.905, 3.988, 24.731], [2.91, 10.671, 23.2], [8.163, 1.573, 22.726], [4.658, 6.824, 22.718], [8.278, 8.411, 19.28], [1.156, 2.835, 24.303], [2.912, 1.547, 24.668], [8.227, 0.553, 14.595], [5.342, 8.155, 18.857], [6.502, 10.931, 21.151], [6.303, 4.316, 19.202], [6.407, 5.42, 23.205], [8.154, 4.295, 22.911], [1.154, 8.086, 24.302], [4.304, 3.048, 18.892], [8.034, 10.979, 18.934], [8.155, 6.823, 22.722], [1.387, 7.148, 20.679], [1.631, 10.069, 15.967], [3.09, 8.127, 20.614], [1.153, 1.577, 22.722], [4.617, 5.544, 19.194], [6.414, 10.671, 23.2], [6.516, 9.617, 19.594], [9.392, 9.604, 12.597], [0.495, 9.006, 12.511], [2.622, 4.701, 16.984], [2.081, 7.495, 16.816], [1.358, 1.103, 16.756], [1.17, 5.887, 17.133], [3.113, 9.461, 18.336], [8.013, 6.906, 16.605], [6.307, 2.883, 20.616], [10.244, 3.939, 13.912], [8.041, 4.934, 15.001], [4.507, 2.656, 14.95], [1.114, 3.354, 19.229], [0.777, 8.425, 15.917], [10.216, 4.86, 17.478], [8.036, 2.484, 16.281], [0.442, 2.207, 15.733], [1.642, 5.923, 13.389], [0.919, 8.392, 14.096], [7.94, 5.672, 19.027]]}, "run_times": ["melt and quench of 2 cells with the learned potential PET-MAD, 64 runs (164 atoms): 2,034 to 4,594 s each on 4 vCPUs (AMD EPYC, Intel Xeon).", "r²SCAN relaxation, 128 runs (164 atoms): 271 to 3,019 s each on 16 vCPUs (AMD EPYC, Intel Xeon).", "HSE06 single point, 4 runs (164 atoms): 438 to 837 s each on 16 vCPUs (AMD EPYC, Intel Xeon)."]}